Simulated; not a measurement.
{"formula": "Tl3SCl", "space_group": "C2/m", "property": "effective masses", "method": {"name": "r²SCAN+rVV10 without spin–orbit coupling or phonons, as the bare bands' conductivity masses, averaged over each edge's carriers at 300 K", "program": "The DFT code and BoltzTraP2 26.3.1", "known_error": "In our tests against HSE06 with spin–orbit coupling, r²SCAN's mean masses were 8% off for the electrons of 12 semiconductors and 13% off for the holes of nine, which were mostly too light."}, "notes": ["The layers lie in the bc plane.", "A carrier's mass is the harmonic mean over directions.", "The distance to the next band is the least at one k-point, among the states within 0.1 eV of the edge.", "Spin–orbit coupling on its heavy atoms can change the masses markedly.", "Coordinates of k are in the reciprocal axes of the conventional cell."], "caution": "The crystal's structure or ground state is in some doubt; see the notes after the results.", "values": {"electron_mass_mₑ": 0.42, "electron_masses_by_direction_mₑ": {"along b": 0.35, "at 16° from c": 0.36, "at 16° from the normal to the bc plane": 0.64}, "electron_mass_within_layers_mₑ": 0.36, "electron_density_of_states_mass_mₑ": 0.78, "effective_density_of_conduction_states_at_300_K_per_cm3": 1.7e+19, "conduction_bottom_at": "zone-boundary point k = (0.5, 0.5, −0.5)", "distance_to_the_next_conduction_band_eV": 0.57, "hole_mass_mₑ": 0.6, "hole_masses_by_direction_mₑ": {"along b": 0.43, "at 9° from [10−1]": 0.61, "at 9° from [101]": 0.96}, "hole_mass_within_layers_mₑ": 0.53, "hole_density_of_states_mass_mₑ": 0.77, "effective_density_of_valence_states_at_300_K_per_cm3": 1.7e+19, "valence_top_at": "zone-boundary point k = (0, 0, 0.5)", "distance_to_the_next_valence_band_eV": 0.79}, "structure": {"cell": {"a": 12.25, "b": 4.056, "c": 12.13, "beta": 98.39}, "sites": [["Tl", "4i", 0.0943, 0, 0.2121], ["Tl", "4i", 0.1245, 0, 0.6093], ["Tl", "4i", 0.3817, 0, 0.0728], ["S", "4i", 0.254, 0, 0.8508], ["Cl", "4i", 0.3707, 0, 0.58]], "relaxed_in": "r²SCAN+rVV10", "starting_structure": "a calculated one from the Alexandria database"}, "ground_state": {"method": "r²SCAN+rVV10", "program": "dft", "energy_above_hull_meV_per_atom": 60, "magnetic_order": "none"}, "notes_on_the_results": {"notes": ["The remaining notes are on the crystal's structure and ground state.", "In r²SCAN+rVV10, a gap as narrow as this crystal's is often half the real one, or less."]}, "run_times": {"this_property": ["r²SCAN+rVV10 single point with band energies, 6 runs (10 atoms, 80 k-points): from 8 s (bands at 53 k-points) to 16 s (bands at 320 k-points) on 16 vCPUs (Intel Xeon), summing to 78 s.", "r²SCAN+rVV10 single point with band energies (10 atoms, 80 k-points, bands at 1 k-point): 15 s on 4 vCPUs (Intel Xeon).", "BoltzTraP2, band interpolation and Boltzmann transport (10 atoms, 3 bands, 712 irreducible k-points): 28 s on 4 vCPUs (AMD EPYC).", "Together these used 24 vCPU-minutes."]}}